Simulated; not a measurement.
{"formula": "CdInPSe", "space_group": "R3m", "property": "point defect", "of": {"defect": "Se vacancy"}, "method": {"name": "HSE06 supercell at one k-point, with the atoms held where r²SCAN+rVV10 left them after a search in PBEsol, and corrected for its size", "program": "VASP 6.6.1, with our DFT code for the band gap and the permittivities, and pydefect 0.10.1 for the correction", "known_error": "Seven anion vacancies' levels were 0.5 eV from measured ones on average."}, "notes": ["Charges from +2 to −2 were calculated, in a supercell of 48 atoms whose images lie 11.2 Å apart. There, at one mean-value k-point, away from Γ, VASP relaxed 13 defect structures with PBEsol, and then, with r²SCAN+rVV10, the best at each charge that the defect held. A relaxation stops, often at its first step in the second functional, once it is predicted to gain under 4 meV more in the first or 8 meV in the second, and that gain is counted. One that runs out of steps may have up to 50 meV left. The size correction (after Kumagai and Oba) uses a static permittivity of 11.3 to 11.4 by axis."], "caution": "The crystal's structure or ground state is in some doubt; see the notes after the results.", "structure": {"cell": {"a": 4.211, "c": 20.953}, "sites": [["Cd", "3a", 0, 0, 0], ["In", "3a", 0, 0, 0.4903], ["P", "3a", 0, 0, 0.1207], ["Se", "3a", 0, 0, 0.6165]], "relaxed_in": "r²SCAN+rVV10", "starting_structure": "a calculated one, made by putting other elements into a structure from the Materials Project or the Crystallography Open Database and relaxing it with the learned potential PET-OMat"}, "values": {"host_band_gap_eV": 1.36, "stable_charges": [2, 0], "transition_levels": [{"charges": "+2/0", "above_valence_band_eV": 0.86, "below_conduction_band_eV": 0.5}]}, "ground_state": {"method": "r²SCAN+rVV10", "program": "our DFT code", "energy_above_hull_meV_per_atom": 18, "magnetic_order": "none"}, "notes_on_the_results": {"notes": ["VASP then ran HSE06 on five of the defect's structures and on the perfect cell, with the atoms held. Those are the states that were stable in r²SCAN or might become so, and the hybrid hasn't tested any other charge. The valence-band top is the perfect cell's highest level, moved by r²SCAN's step from its k-point to the true top, and the gap of 1.4 eV is HSE06's by our DFT code.", "As the Fermi level rises through the gap, the defect's charge goes from +2 to 0. (+2/0) lies 0.86 eV above the valence-band top and 0.50 eV below the conduction-band bottom. It takes more than one electron at once (negative U), and there the charge +1 lies 0.33 eV higher. No negative state was found to be stable in the gap.", "Counting from the valence-band top, the study from r²SCAN+rVV10's energies, in the same gap, has (+2/0) at 0.62 eV.", "At a charge of +2, its nearest In (at first 2.64 Å away) moves about 0.45 Å outwards, and its 3 nearest Cd (at first 2.65 Å away) move about 0.45 Å outwards. At a charge of 0, its nearest In (at first 2.64 Å away) moves about 0.3 Å inwards, and its 3 nearest Cd (at first 2.65 Å away) move about 0.6 Å inwards.", "The remaining notes are on the crystal's structure and ground state.", "At its size, the gap in r²SCAN+rVV10 is typically 20 to 40% too narrow, by our tests, and can be under half the real one."]}, "run_times": {"this_property": ["Our DFT code, r²SCAN single point, 2 runs (4 atoms): 6 s (108 k-points) and 8 s (392 k-points) on 4 vCPUs (AMD EPYC).", "Our DFT code, r²SCAN single point with band energies, 5 runs (4 atoms): from 7 s (242 k-points, bands at 12 k-points) to 17 s (242 k-points, bands at 150 k-points) on 4 vCPUs (AMD EPYC), summing to 50 s.", "Our DFT code, HSE06 single point with band energies (4 atoms, 196 k-points, bands at 1 k-point): 36 s on 16 vCPUs (AMD EPYC).", "Our DFT code, r²SCAN DFPT Γ-point phonons, permittivity and Born charges with their ground state (4 atoms, 242 k-points, 1,323-point k-mesh for the density and further k-points of its own for the field's response): 41 s on 16 vCPUs (AMD EPYC).", "pydefect, finite-size charge corrections, 21 runs: 2 to 3 s each on 4 vCPUs, summing to 45 s.", "Its runs, timed or not, include those on the perfect crystal, and the semilocal search for the defect's structures."]}}